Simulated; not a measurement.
{"fragment": "Al(CH3CH(CH2)CH3)(EtCp)", "formula": "AlC11H18", "abbreviations": {"CH3CH(CH2)CH3": "isobutyl, C4H9", "EtCp": "ethylcyclopentadienyl, C7H9"}, "face": "IrAl(110)", "about": "Part of a network of reactions for the thermal atomic layer deposition of IrAl on itself. The slab was cut from the crystal at rev-vdW-DF2's lattice (a = 3.006 Å), and is 6.5 Å thick, with its lowest 50% of atoms held and Al and Ir outermost. In rev-vdW-DF2 it had the lowest surface energy, by only 1 to 3%, of 8 endings of 5 low-index faces that aren't polar, each in its smallest cell, at chemical potentials midway between those of the film's equilibria with its two neighbouring solids. In rev-vdW-DF2's tests of this slab with Cl, CO and an adatom, a finer k-mesh than the energies' moved an energy of adsorption by up to 0.04 eV (2.2%), a wider cell (where the site was the same) by 0.02 eV (1.0%), and more held layers by 0.08 eV (4.1%), where the percentages are of those energies' mean size.", "method": "Plane-wave PAW DFT. rev-vdW-DF2 made the structures and vibrations, from starts that learned potentials proposed, and r²SCAN+rVV10, optB88-vdW and RPBE are single points on those structures. optB88-vdW is close kin to rev-vdW-DF2, so their agreement shows little, and RPBE has no dispersion, so it binds large fragments too weakly. A star marks what is adsorbed. Each fragment is alone in its cell on a clean face, where a film that grows is crowded and rough. Energies are electronic, with no zero-point energy unless they say so. The slab is Al56Ir56, with its lowest 56 atoms held, in a cell of 1.79 nm² by 25 Å, with a dipole correction. Its k-mesh is 2×2 shifted for structures and 2×2 shifted for energies, which are extrapolated from a Gaussian smearing of 0.2 eV. Each energy had a search for lower electronic states. rev-vdW-DF2's also tested for a magnet, and the other methods have spin only where it found one. Free molecules and solids were relaxed in rev-vdW-DF2 too, in cells and meshes of their own, and each method has one cutoff for them and the slab. Atoms count as bonded within 1.22 times the sum of their covalent radii plus 0.1 Å, and hollows of different stacking aren't told apart. Wavenumbers are with the slab held still, so by the reduced mass the stretch of a bond to one of its atoms is too low, by up to about half where that atom is much the lighter.", "search": "The learned potential PET-MAD relaxed 112 starts, which were made by docking it at random sites. It then tried 96 changes to the lowest. Another learned potential relaxed 144 more starts. DFT relaxed 2 of the proposed structures.", "known_errors": ["Against 9 binding energies of H, O and small molecules on Ru, Rh and Ir, derived from measurements, the mean absolute error was 0.33 eV (29% of the mean size) in rev-vdW-DF2, 0.49 (43%) in r²SCAN+rVV10, 0.33 (29%) in optB88-vdW and 0.29 (25%) in RPBE. In rev-vdW-DF2, all of them were too strong. RPBE's error is mostly that of NH₃ and two alkanes, which it binds too weakly or not at all. In rev-vdW-DF2, 7 differences between them of over 0.2 eV (0.61 on average) were 25% off, and 100% had the right sign. So rev-vdW-DF2 missed our pass mark (0.2 eV and 25%, with differences under 50% off and 85% right in sign). Trends between faces are barely tested. No measured case had a halogen, a precursor or a large ligand, or was on Mo or a compound.", "In all 26 whole reactions that were checked against tabulated enthalpies (of metal halides, carbonyls and RuO₄), all four methods put the way from the gaseous precursor to the film too far uphill, by a mean 1.6 to 1.9 eV a molecule (47% to 57% of the mean size). Their spread doesn't show this error, and how it's shared among the steps is unknown.", "A random 75 early fragments were searched again, about three times as hard and from another seed. In rev-vdW-DF2 that found a state over 0.1 eV lower (3% of a mean formation energy) in 6 of them, by at most 0.8 eV. The larger ones among them had had about 50 to 65 starts on PET-MAD, where later ones have 112."], "first_starts_that_became_something_else_on_PET-MAD": {"Al(CH3CH(CH2)CH3)* + (EtCp)*": 2, "Al(EtCp)* + CH3CH(CH2)CH3*": 1}, "formation_energy_eV": {"reaction": "Al(solid) + 11 CH4(g) → Al(CH3CH(CH2)CH3)(EtCp)* + 13 H2(g)", "rev-vdW-DF2": 6.17, "r²SCAN+rVV10": 6.88, "optB88-vdW": 6.21, "RPBE": 9.85, "range": "3.68 eV, 51% of their mean size (0.71 eV without RPBE)", "signs": "agree"}, "in_rev-vdW-DF2": {"bonded": "Al to 2 Al and 2 Ir; C to 1 Ir (×4); C to 1 Al", "bonds_to_the_slab_Å": {"Al1–Ir(s)": [2.53, 2.55], "Al1–Al(s)": [2.56, 3.13], "C22–Ir(s)": [2.27], "C23–Al(s)": [2.26], "C25–Ir(s)": [2.21], "C27–Ir(s)": [2.22], "C29–Ir(s)": [2.23]}, "own_bonds_Å": {"Al1–C2": 1.98, "C2–C5": 1.54, "C5–C7": 1.53, "C5–C11": 1.53, "C15–C19": 1.52, "C19–C22": 1.52, "Al1–C23": 2.23, "C22–C23": 1.53, "C23–C25": 1.52, "C25–C27": 1.45, "C22–C29": 1.45, "C27–C29": 1.5}, "bader_charge_e": 0.29, "bader_charges_e": {"Al1": 2.07, "C2": -0.67, "C5": 0.08, "C7": 0.03, "C11": 0.02, "C15": 0.01, "C19": 0.05, "C22": -0.1, "C23": -0.7, "C25": -0.13, "C27": -0.15, "C29": -0.16}, "work_function_eV": {"clean": 5.18, "with_it": 4.5}, "d_band_centre_of_the_bonded_atoms_when_clean_eV": -1.7, "largest_move_of_a_slab_atom_Å": 0.17, "wavenumbers_cm-1": "25 45 69 90 93 111 119 146 161 176 201 218 234 240 251 265 280 308 357 369 378 405 433 451 539 586 610 624 654 739 756 805 815 857 871 893 917 934 936 940 959 963 985 999 1022 1035 1040 1053 1089 1132 1156 1159 1175 1179 1245 1261 1289 1292 1303 1316 1343 1344 1350 1362 1384 1402 1425 1431 1432 1434 1445 1452 2762 2775 2857 2865 2885 2889 2916 2924 2933 2968 2974 2986 2995 2995 3013 3050 3056 3065", "poses_and_their_eV_above_it_on_the_structures_mesh": [["Al to 2 Al and 2 Ir; C to 1 Ir (×4); C to 1 Al", 0.0], ["Al to 2 Al and 2 Ir; C to 1 Ir (×4); C to 1 Al", 0.02]], "structure_Å": "Al1 0.00 0.00 1.81; C2 -0.35 0.83 3.57; H3 0.59 1.35 3.83; H4 -0.51 0.08 4.36; C5 -1.53 1.83 3.55; H6 -1.54 2.35 2.56; C7 -1.37 2.93 4.60; H8 -1.34 2.49 5.61; H9 -2.21 3.64 4.56; H10 -0.44 3.50 4.45; C11 -2.86 1.10 3.70; H12 -2.96 0.29 2.97; H13 -2.94 0.65 4.71; H14 -3.71 1.79 3.57; C15 5.03 -0.99 3.08; H16 5.33 -1.99 3.43; H17 5.56 -0.81 2.11; H18 5.41 -0.25 3.80; C19 3.52 -0.85 2.92; H20 3.07 -0.94 3.93; H21 3.27 0.18 2.60; C22 2.79 -1.86 2.05; C23 1.27 -1.81 2.16; H24 1.01 -1.52 3.21; C25 0.82 -3.24 1.95; H26 -0.11 -3.58 2.42; C27 1.97 -4.11 1.92; H28 1.99 -5.09 2.41; C29 3.20 -3.25 1.95; H30 4.11 -3.62 2.43; Al(s) -1.45 2.06 -0.05; Al(s) 1.02 -1.43 -0.05; Ir(s) 1.03 1.20 -0.19; Ir(s) -1.46 -0.56 -0.18; Ir(s) 3.47 -2.32 -0.06; Ir(s) 1.06 -4.03 -0.10"}, "notes_on_the_results": {"doubts": ["It has a ring that lies on the slab, and holds its Al by only one carbon, so it's well on the way to splitting."]}, "run_times": ["a search for a fragment's poses with the learned potential PET-MAD (142 atoms): 1,191 s on 16 vCPUs (AMD EPYC).", "relaxations with a learned potential, and not DFT (142 atoms): 41 s on one shared H100.", "rev-vdW-DF2 relaxation of a slab, 3 runs (112 to 142 atoms): 81 to 699 s each on 16 vCPUs (AMD EPYC).", "rev-vdW-DF2 single point on a slab, with a search for lower electronic states, 3 runs (112 to 142 atoms): 57 to 543 s each on 16 vCPUs (AMD EPYC).", "r²SCAN+rVV10 single point on a slab, with a search for lower electronic states, 2 runs (112 to 142 atoms): 153 to 245 s each on 16 vCPUs (AMD EPYC).", "optB88-vdW single point on a slab, with a search for lower electronic states, 2 runs (112 to 142 atoms): 75 to 247 s each on 16 vCPUs (AMD EPYC, Intel Xeon).", "RPBE single point on a slab, with a search for lower electronic states, 2 runs (112 to 142 atoms): 50 to 117 s each on 16 vCPUs (AMD EPYC, Intel Xeon).", "rev-vdW-DF2 force constants of an adsorbate by finite differences in the DFT code, 5 runs (142 atoms): 953 to 1,198 s each on 16 vCPUs (AMD EPYC)."]}